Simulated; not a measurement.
{"formula": "FeZnGe", "space_group": "Pmmm", "property": "magnetic moments under pressure", "method": {"name": "r²SCAN, from cells of slightly less and more volume with the shape and atoms relaxed, at 0 K", "program": "dft", "known_error": "In our tests of r²SCAN on three strongly magnetic metals, the net moment's fall with pressure was within 12% of the measured one in two of them, but three times too small in YFe₂, and in 29 crystals whose d ln m/d ln V was 1 or more, another meta-GGA found no magnetic order in half, and typically differed by a factor of two in the rest."}, "notes": ["The remaining notes are on the crystal's structure and ground state.", "r²SCAN puts the magnetic metals Cr, Fe and Co too low in energy beside many of their compounds, so one that has been made can seem unstable, most of all where that element is among its competing phases.", "r²SCAN can give a metal moments that are too large, or that the real one lacks, and can choose the wrong order."], "structure": {"cell": {"a": 2.701, "b": 3.964, "c": 4.342}, "sites": [["Fe", "1a", 0, 0, 0], ["Zn", "1d", 0.5, 0, 0.5], ["Ge", "1f", 0.5, 0.5, 0]], "relaxed_in": "r²SCAN", "starting_structure": "a calculated one from the Alexandria database"}, "values": {"log_moment_slope_with_log_volume": 1.27, "hydrostatic_bulk_modulus_GPa": 92.9}, "ground_state": {"method": "r²SCAN", "program": "dft", "energy_above_hull_meV_per_atom": 102, "magnetic_order": "antiferromagnetic"}, "notes_on_the_results": {"notes": ["With 2% less and more volume (steps of 0.02 in ln V), and the shape and atoms relaxed, in the same magnetic order, the pressure changes by +1.95 and −1.77 GPa, which is a bulk modulus of 92.9 GPa. Each 1% of volume changes a by 0.23%, b by 0.32% and c by 0.45%.", "The integral of the spin density's size, which is 0.94 μB per atom, changes by −2.58% when squeezed and by +2.48% when stretched, so d ln m/d ln V is 1.27."]}, "run_times": {"this_property": ["r²SCAN relaxation in a fixed cell, 8 runs (6 atoms, 972 k-points, spin-polarised, 1 step): 7 to 12 s each on 16 vCPUs, summing to 75 s."]}}